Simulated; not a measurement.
{"formula": "La2CuGa3", "space_group": "Pmm2", "property": "optical response and colour of a metal", "method": {"name": "r²SCAN", "program": "dft", "known_error": "In our tests on 21 metals, its reflectance near 633 nm missed the measured one by 4 percentage points in the median, but by 19 to 28 in copper, TiN and AuAl₂, and in an earlier test by 38 in VN."}, "notes": ["The spectrum is that of independent particles, without local fields or spin–orbit coupling. The free electrons' damping isn't calculated, but taken as 0.1 eV. The transitions between bands are smeared by 0.1 eV, and their lifetimes, which would smooth peaks and dips, are left out.", "A reflectance is a flat surface's at normal incidence, and the colour is that of its mirror reflection in daylight. They and ε are means over polarisations. The film is free-standing and has that mean ε, and the sunlight is AM1.5G. The sphere is far smaller than the wavelength, and a value for a range is a mean over photon energy. The dip is the lowest clear local minimum from 390 to 750 nm, and its place is only rough.", "r²SCAN misplaces the f levels of La, so the transitions from or to them are unreliable.", "The lowest plasmon is taken as the first energy at which ε₁ rises through zero with an ε₂ under 2, or under 5 if that zero is sharp. The strongest peak of energy loss can lie far higher. Over 8 eV ε₁ often grazes zero, so the plasmon can be many eV wide, and another zero could have counted. Its energy hasn't been tested against measurement."], "structure": {"cell": {"a": 4.401, "b": 4.246, "c": 7.515}, "sites": [["La", "1a", 0, 0, 0], ["La", "1b", 0, 0.5, 0.5025], ["Cu", "1c", 0.5, 0, 0.3354], ["Ga", "1c", 0.5, 0, 0.6612], ["Ga", "1d", 0.5, 0.5, 0.1734], ["Ga", "1d", 0.5, 0.5, 0.8385]], "relaxed_in": "r²SCAN", "starting_structure": "a guess, made by putting other elements into another crystal's structure, and relaxing or resizing it with learned potentials"}, "values": {"unscreened_plasma_energy_of_free_electrons_eV": 3.0, "least_unscreened_plasma_energy_over_polarisations_eV": 2.71, "polarisation_of_plasmon_and_onset": "along b", "lowest_plasmon_eV": 12.77, "interband_onset_eV": null, "reflectance_percent": {"450 nm": 44, "550 nm": 41, "633 nm": 42, "650 nm": 42}, "permittivity_at_633_nm": {"ε1": 2.5, "ε2": 11}, "dip_in_reflectance": {"wavelength_nm": 560, "reflectance_percent": 41}, "interband_ε2": {"0.5 eV": 62, "0.75 eV": 52, "1 eV": 33, "1.25 eV": 19, "1.5 eV": 12, "2 eV": 12, "3 eV": 9.4, "5 eV": 9.3}, "colour_CIELAB": {"L*": 71, "a*": -1, "b*": -2, "C*": 2}, "sunlight_absorbed_by_an_opaque_piece_percent": 47, "daylight_through_a_10_nm_film_percent": 35, "width_of_hyperbolic_range_eV": 0.0, "absorption_of_a_small_sphere_in_water_um2_per_um3": {"400 to 700 nm": 19, "700 to 1350 nm": 8.3}, "mean_interband_ε2_from_800_to_2500_nm": 34}, "ground_state": {"method": "r²SCAN", "program": "dft", "energy_above_hull_meV_per_atom": 29, "magnetic_order": "none"}, "notes_on_the_results": {"notes": ["The free electrons' plasma energy is 3.00 eV (2.9 along a, 3.3 along b and 2.7 along c). The plasmon is given for light polarised along b, where the crystal conducts best. That polarisation's ε₁ first rises through zero at 0.47 eV, but with an ε₂ of 73 that is too damped to count as a plasmon. The lowest zero that is sharp, or has little loss, is the plasmon at 12.77 eV.", "Up to 8 eV, the mean ε₂ of the transitions between bands has a local peak of 14 at 2.4 eV. For light polarised along b, the ε₂ of the transitions between bands is already over 1 at 0.3 eV, the lowest energy that is looked at, so no onset is given. A clear window, in which it stays under 1 just above the plasmon, is looked for only where the plasmon lies under 5 eV.", "At 633 nm, by axis, ε is 4.1 + 11i along a, −1.4 + 11i along b and 4.7 + 12i along c. Depending on the polarisation, it reflects 38% along a, 47% along b and 41% along c, a contrast of 8 points by the unrounded values.", "The absorption of a small sphere of it in water has no strong, clear peak between 0.5 and 5 eV, but rises to 53 μm² per μm³ by 5 eV. The sphere's plasmon needs ε₁ near −3.5 and a small ε₂.", "From 2.49 eV to 3.54 eV, ε₁ is negative for one polarisation and positive for another, and that is the widest of several such stretches. But to count as hyperbolic it has to be larger in size than ε₂ in both, and no such range is 0.05 eV wide. Within that stretch it comes nearest at 3.24 eV, where ε is 3.3 + 9.5i along a, −2.0 + 8.6i along b and 1.4 + 9.4i along c."]}, "run_times": {"this_property": ["r²SCAN single point with independent-particle optics (6 atoms, 392 k-points, 196-point k-mesh for the optics, 105 bands, k·p interpolation between the k-points): 87 s on 4 vCPUs (AMD EPYC)."]}}